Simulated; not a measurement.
{"material": "amorphous Al₂SiO₅", "defect": "Zn in place of Al", "method": "These results are calculated by density functional theory, in the hybrid HSE06 unless a key names another functional. The film is modelled by 6 periodic cells, with no surface, which were chosen from 8 for a low energy, a wide gap and few dangling bonds. First the learned potential PET-MAD-S 1.6 quenched them from the melt at about 70 K/ps, with springs to keep hot anions from pairing. r²SCAN then aged each by keeping whichever of over 100 local disturbances lowered it, and r²SCAN+rVV10 relaxed it to zero stress. Plain r²SCAN then relaxed its atoms once more. Each site is a random Al atom of a cell. The film only relaxes about the defect, and isn't melted or annealed with it, so an impurity that was there during growth may be bonded otherwise. Our plane-wave PAW DFT code relaxed each charge at fixed volume and spin, first in r²SCAN (500 eV) from distorted starts and from the neighbouring charges' structures, and then in HSE06 (450 eV) from the best of those, at the k-point (¼, ¼, ¼), with Γ too for the band edges. Spin–orbit coupling and zero-point motion are left out. Charged cells have Kumagai and Oba's correction, and vertical levels that of Gake et al., both in our own code, with the film's dielectric constants from perturbation theory in r²SCAN, at Γ in one to three of its cells.", "known_error": "In our tests, mostly on vacancies, H and main-group guests in oxides and nitrides, a site's thermodynamic level in HSE06 moved by 0.05 eV in VASP at the same structures (root mean square), by 0.2 in a cell four times as large, and by 0.2 with 60% more starts, which moved a mean of six sites by 0.1. Most hardly moved, and a few by 1 eV or more. Those starts moved HSE06's vertical levels by 0.4 eV, and formation energies in both HSE06 and r²SCAN by 0.2, apart from two sites in Si₃N₄. Where we compared them, HSE06's gaps of such cells lay from about 1.5 eV under measured ones (SiO₂ and AlN) to about 1 over (Nb₂O₅), so whether a level near an edge is in a real film's gap isn't settled.", "check_against_measurements": "In HSE06, eleven vertical levels in amorphous oxides were 0.9 eV from measured absorption, photoemission and detrapping energies (root mean square), which misses our bar of 0.6, though an absorption also has the attraction that these leave out. The error in a change was 1.2 eV, against 2.1 for predicting none. HSE06's thermodynamic levels in two silicate glasses failed against redox potentials in melts: under 80% of pairs were in order, and changes were worse than predicting none. A melt compensates each charge and these cells don't, and the errors follow the defect's charge, by about 1 eV for each unit.", "warnings": ["Some of these results are doubtful; see the notes after them."], "definitions": "A level is the Fermi level at which two relaxed charges are equal in energy, whatever barrier lies between them. A vertical level keeps the atoms of its first charge, and has no attraction between electron and hole. Each method's edges are its own highest filled and lowest empty levels of the same cell with nothing added. They can be tail states, and they and the film's own traps can lie on the miscoordinated atoms that a fast quench leaves. U is the level at which a charge gains an electron less that at which it loses one. It is given only at sites where every carrier is on or beside the defect, and the spin on the Zn changes in both steps with no bond between anions made or broken, so its mean needn't be the difference of the mean levels. A carrier counts as spread if under about half of it lies in a sphere of 15 atoms' volume. So small a cell can't hold a shallow, hydrogen-like state. A state with no unpaired electron is spin-restricted. Each method has its own state of each charge, which is the lowest that it found, except that one with a spread carrier has to be 0.7 eV lower to count, and one with a carrier trapped elsewhere 0.5 eV. Charges that weren't tried can be lower, as the film itself can trap further carriers. A bond is any contact within 0.45 Å of the covalent radii's sum that no third atom bridges at over 80°. Formation energies have the Fermi level at the method's own valence edge, and exchange atoms with hcp Zn and fcc Al. They leave out what the glass itself gained, where undoing the defect shows a gain. If the Zn held all the change, its formal valence would be the charge plus 3. An atom's spin or share is that in its Voronoi cell.", "charges_tried": ["0", "−1"], "site": "3 of 6", "place_angstrom": [3.08, 2.95, 3.03], "bonds_of_the_Al_that_was_there_in_r2scan": "O at 1.71, O at 1.75, O at 1.77, O at 1.85 Å", "the_host_cells_atoms_by_number_of_bonds_in_r2scan": {"Al": {"4": 16, "5": 12}, "O": {"2": 29, "3": 41}, "Si": {"4": 13, "5": 1}}, "structure_before_relaxing_made_from_the_r2scan_host": {"lattice_angstrom": [[10.836, -0.052, -0.068], [-0.042, 11.033, 0.379], [-0.039, 0.373, 11.604]], "positions_angstrom": {"Al1": [4.49, 10.91, 2.69], "Al2": [7.6, 1.71, 7.31], "Al3": [3.92, 1.87, 10.89], "Al4": [9.33, 0.58, 4.63], "Al5": [1.07, 10.72, 7.01], "Al6": [8.08, 1.33, 10.91], "Al7": [3.64, 9.95, 5.71], "Al8": [7.51, 7.66, 7.08], "Al9": [2.18, 7.51, 7.16], "Al10": [1.83, 11.22, 3.83], "Al11": [6.96, 8.62, 1.97], "Al12": [2.19, 4.21, 10.55], "Al13": [5.76, 9.87, 7.3], "Al14": [10.49, 7.97, 8.12], "Al15": [3.35, 7.99, 3.95], "Al16": [9.15, 9.67, 6.65], "Al17": [6.52, 4.99, 7.15], "Al18": [3.69, 4.76, 7.68], "Al19": [0.63, 6.58, 3.05], "Al20": [6.01, 3.89, 3.07], "Al21": [1.27, 1.67, 9.15], "Al22": [0.73, 4.82, 7.98], "Al23": [4.48, 9.98, 11.96], "Al24": [3.67, 1.08, 7.48], "Al25": [9.79, 9.84, 0.86], "Al26": [8.98, 8.54, 3.68], "Al27": [6.01, 0.95, 4.86], "O28": [10.24, 7.44, 3.68], "O29": [5.06, 4.54, 6.18], "O30": [5.78, 8.12, 7.89], "O31": [2.93, 9.26, 12.14], "O32": [4.68, 3.32, 11.36], "O33": [6.28, 11.39, 8.22], "O34": [3.66, 9.77, 3.82], "O35": [6.63, 1.58, 10.04], "O36": [5.32, 7.27, 10.34], "O37": [10.09, 2.98, 1.81], "O38": [1.07, 9.0, 7.48], "O39": [0.77, 4.08, 6.37], "O40": [5.44, 10.29, 5.57], "O41": [0.46, 4.22, 11.29], "O42": [1.55, 10.29, 2.42], "O43": [3.02, 5.22, 11.67], "O44": [6.98, 7.52, 0.69], "O45": [7.69, 6.14, 8.09], "O46": [8.68, 1.22, 3.03], "O47": [7.25, 7.9, 3.64], "O48": [4.18, 0.28, 0.52], "O49": [7.74, 1.16, 5.55], "O50": [2.31, 2.41, 10.42], "O51": [10.23, 0.45, 0.96], "O52": [0.27, 0.42, 9.72], "O53": [9.72, 9.72, 8.47], "O54": [9.01, 9.88, 4.8], "O55": [10.26, 11.16, 6.45], "O56": [3.3, 7.43, 8.5], "O57": [2.97, 8.24, 5.68], "O58": [4.37, 3.88, 2.26], "O59": [5.69, 5.25, 0.71], "O60": [5.45, 10.11, 10.52], "O61": [1.9, 0.93, 7.68], "O62": [3.3, 1.22, 3.03], "O63": [0.28, 3.15, 8.94], "O64": [5.45, 9.47, 1.87], "O65": [0.24, 5.54, 1.71], "O66": [1.48, 5.52, 4.14], "O67": [8.82, 10.72, 10.93], "O68": [1.76, 3.27, 1.99], "O69": [2.75, 5.69, 6.45], "O70": [9.67, 4.9, 9.25], "O71": [4.7, 1.49, 6.03], "O72": [7.65, 5.92, 10.69], "O73": [6.75, 6.55, 5.87], "O74": [0.23, 9.13, 12.43], "O75": [4.26, 1.16, 9.24], "O76": [7.45, 0.59, 0.84], "O77": [3.0, 3.52, 4.79], "O78": [11.04, 1.0, 3.51], "O79": [6.07, 0.63, 3.05], "O80": [3.57, 3.02, 7.27], "O81": [3.94, 10.32, 7.51], "O82": [6.73, 5.32, 3.59], "O83": [9.31, 7.89, 6.76], "O84": [5.51, 2.81, 4.39], "O85": [8.62, 9.25, 2.06], "O86": [2.08, 10.88, 5.56], "O87": [7.45, 9.45, 6.97], "O88": [6.99, 2.94, 2.04], "O89": [8.87, 1.14, 8.38], "O90": [9.55, 7.43, 9.52], "O91": [2.03, 7.73, 2.71], "O92": [0.68, 6.58, 7.8], "O93": [9.08, 2.73, 10.78], "O94": [2.31, 4.74, 8.9], "O95": [7.19, 3.38, 7.35], "O96": [5.13, 5.57, 8.38], "O97": [4.78, 7.05, 3.93], "Si98": [5.76, 0.45, 9.37], "Si99": [4.46, 3.11, 5.73], "Si100": [4.83, 7.16, 8.81], "Si101": [6.31, 6.68, 4.28], "Si102": [10.15, 1.42, 2.19], "Si103": [8.62, 6.16, 9.44], "Si104": [10.14, 3.61, 10.1], "Si105": [9.62, 10.96, 9.47], "Si106": [6.41, 6.71, 11.4], "Si107": [1.71, 8.96, 1.54], "Si108": [1.9, 4.72, 5.42], "Si109": [0.46, 4.01, 1.42], "Si110": [4.44, 4.26, 0.63], "Si111": [7.24, 1.39, 2.17], "Zn112": [3.08, 2.95, 3.03]}}, "gap_in_hse06_ev": 5.9, "gap_in_r2scan_ev": 4.75, "levels": [{"charges": "0/−1", "above_valence_edge_in_hse06_ev": 1.08, "below_conduction_edge_in_hse06_ev": 4.82, "above_valence_edge_in_r2scan_ev": 0.34, "notes_on_hse06": ["Here a carrier lies mainly on the film's atoms beyond the defect's first neighbours at charge 0, in a trap that the film has anyway or that the defect made."]}], "states_in_hse06": [{"charge": "0", "unpaired_electrons": 1, "carriers": "some trapped elsewhere in the film", "lowest_of_the_charges_tried_at_fermi_levels": "below 1.08 eV", "formation_energy_in_r2scan_ev": 5.65, "bonds_of_the_added_Zn": "O at 1.88, O at 1.93, O at 1.94, O at 2.02 Å", "atoms_with_most_spin": [{"atom": "O81", "spin": 0.56, "from_the_added_atom_angstrom": 5.5, "bonds": "Al at 1.93, Al at 1.93, Al at 2.01 Å"}, {"atom": "O40", "spin": 0.43, "from_the_added_atom_angstrom": 4.8, "bonds": "Al at 1.81, Al at 1.84, Al at 1.91 Å"}], "other_minima": [{"uncorrected_energy_over_this_in_hse06_ev": 0.29, "unpaired_electrons": 1}, {"uncorrected_energy_over_this_in_hse06_ev": 0.74, "unpaired_electrons": 1, "carriers": "on or beside the defect"}], "unpaired_electrons_tried_in_either_method": [1], "starts": {"HSE06": 3, "r²SCAN": 9}, "largest_force_ev_per_angstrom": 0.052, "relaxed_positions_of_atoms_that_moved_over_0.15_angstrom": {"Al3": [3.77, 1.83, 10.92], "Al7": [3.53, 9.86, 5.59], "Al12": [2.31, 4.14, 10.7], "Al15": [3.34, 7.84, 3.95], "Al24": [3.68, 1.24, 7.51], "Al27": [5.97, 1.1, 4.86], "O32": [4.17, 3.47, 11.27], "O34": [3.78, 9.58, 3.82], "O40": [5.29, 10.4, 5.7], "O43": [2.91, 5.48, 11.71], "O50": [2.17, 2.3, 10.39], "O52": [0.26, 0.33, 9.58], "O58": [4.36, 4.06, 2.24], "O59": [5.7, 5.14, 0.52], "O62": [3.35, 1.03, 3.11], "O66": [1.57, 5.63, 4.25], "O68": [1.76, 3.08, 1.63], "O77": [2.98, 3.57, 4.95], "O87": [7.44, 9.4, 6.77], "Si110": [4.28, 4.42, 0.66]}}, {"charge": "−1", "unpaired_electrons": 0, "lowest_of_the_charges_tried_at_fermi_levels": "above 1.08 eV", "formation_energy_in_r2scan_ev": 5.99, "correction_included_in_hse06_ev": 0.23, "bonds_of_the_added_Zn": "O at 1.88, O at 1.91, O at 1.94, O at 2.02 Å", "unpaired_electrons_tried_in_either_method": [0], "starts": {"HSE06": 1, "r²SCAN": 7}, "largest_force_ev_per_angstrom": 0.023, "relaxed_positions_of_atoms_that_moved_over_0.15_angstrom": {"Al3": [3.76, 1.84, 10.92], "Al12": [2.31, 4.16, 10.7], "O32": [4.18, 3.48, 11.27], "O43": [2.93, 5.51, 11.69], "O50": [2.16, 2.32, 10.41], "O58": [4.39, 4.06, 2.24], "O59": [5.69, 5.17, 0.51], "O62": [3.34, 1.06, 3.07], "O68": [1.8, 3.15, 1.57], "Si110": [4.29, 4.43, 0.65]}}], "notes_on_the_results": {"warnings": ["HSE06 often shares a hole between two O in silica, as at five of our six sites of Al there, where spin resonance finds it on one."]}}